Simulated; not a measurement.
{"property": "migration barrier of a dopant or an impurity", "host": "BeO", "host_structure": "wurtzite", "guest": "Ti", "defect": "interstitial Ti", "charge": 2, "unpaired_electrons": 2, "choice_of_charge": "A rough first look in r²SCAN tried the charges +4, +3 and +2. This one was taken as the lowest of those over part of the gap. It needn't be the stable one at a given Fermi level.", "definition": "The highest point of the lowest path that was found on which the guest can travel without end in at least one direction, counted from the defect's lowest form (a form is a relaxed local minimum), at a fixed charge and spin. As for diffusion in equilibrium, the path needn't pass through that form, though a guest that starts there has to get out of it first. The guest may take a host atom's site while that atom stays beside it (within 3.3 Å for the lowest form, unless the path has a lower one, and about 4.6 Å on the way, or 0.3 Å more in the larger cell). It leaves out the energy to form the defect, and any trapping at others.", "method": "Plane-wave PAW DFT in our DFT code, on the host's r²SCAN lattice, with the supercell fixed and all atoms free. Forms were relaxed from many starts and joined by climbing-image elastic bands, in r²SCAN at 420 eV, in 144 sites with one mean-value k-point. The search then went on from its low forms and hops in 432 sites with the Γ point. In all it took 521 relaxations and 490 bands in r²SCAN. r²SCAN's barrier is from single points on the deciding structures, at 520 eV with one mean-value k-point. HSE06's adds to each of those the change from r²SCAN to HSE06 in the 144-site cell, where both relaxed the forms and the bands. HSE06 had no search of its own. The number of unpaired electrons was held, and a path on which it changes could be lower. A charged cell has a uniform background, and no correction, which would nearly cancel in a barrier. There is no zero-point, thermal, spin–orbit or added dispersion term.", "known_errors": "Against measured barriers of interstitials, r²SCAN missed 13 in covalent semiconductors, mostly silicon, by 0.11 eV on average (at worst 0.75 too low); 5 of H, Li and He in TiO₂, SnO₂ and In₂O₃ by 0.42 eV on average (at worst 1.15 too low); and 10 loosely measured ones, most in nitrides, by 0.43 eV on average (at worst 1.15 too low). HSE06 did about as well. None was of a halogen or in HfO₂, ZrO₂ or Al₂O₃, and a measured barrier can include trapping or be along a harder direction. The search can miss a lower form or path. A second one, with other random starts and twice the effort, moved 3 of 97 barriers by over 0.1 eV. VASP, on the same structures, came within 0.02 eV of 18 r²SCAN barriers of closed-shell defects in hosts with a gap, on average, and 0.11 at worst.", "migration_barrier_eV": {"r2SCAN": 1.21, "HSE06": 1.11}, "r2SCAN_barrier_is_for_travel": "within the (0 0 1) plane", "directions": {"about": "These are r²SCAN's as relaxed, and those by extent count from form A. Directions and planes are in the conventional cell, and stand for their equivalents, which together may span more dimensions than one path does. All but the lowest had a lighter search, and so are upper bounds.", "r2SCAN_barriers_by_extent_of_travel_eV": {"within the (0 0 1) plane": 1.21, "in all three dimensions": 1.83}}, "path": {"about": "Structures and energies here are r²SCAN's as relaxed, before the final single points, and energies count from form A. A letter stands for all of a form's copies by symmetry, and a hop may be taken either way. Up to five of the lowest forms are listed, with those on the path. Other atoms than those named may lie well off their sites.", "forms": {"A": {"r2SCAN_energy_eV": 0.0, "is": "Ti 0.4 Å from a site of Be, with a displaced Be atom 2.2 Å from it. Nearest to the guest are 3 O at 1.88 to 1.92 Å, 2 O at 2.18 to 2.19 Å and 1 Be at 2.25 Å."}, "B": {"r2SCAN_energy_eV": 0.23, "is": "Ti on a site of Be, with a displaced Be atom 3.0 Å from it. Nearest to the guest are 4 O at 1.94 to 2.03 Å."}, "C": {"r2SCAN_energy_eV": 0.26, "is": "Ti between the sites. Nearest to the guest are 6 O at 1.98 to 2.11 Å and at least 6 Be at 2.28 to 2.37 Å."}, "D": {"r2SCAN_energy_eV": 0.29, "is": "Ti between the sites. Nearest to the guest are 6 O at 1.94 to 2.12 Å and at least 6 Be at 2.12 to 2.42 Å."}, "E": {"r2SCAN_energy_eV": 0.29, "is": "Ti on a site of Be, with a displaced Be atom 3.2 Å from it. Nearest to the guest are 4 O at 1.94 to 2.02 Å."}, "F": {"r2SCAN_energy_eV": 0.36, "is": "Ti on a site of Be, with a displaced Be atom 3.8 Å from it. Nearest to the guest are 4 O at 1.93 to 2.12 Å and 1 O at 2.38 Å."}, "G": {"r2SCAN_energy_eV": 0.45, "is": "Ti 0.3 Å from a site of Be, with a displaced Be atom 3.5 Å from it. Nearest to the guest are 5 O at 1.91 to 2.27 Å."}, "H": {"r2SCAN_energy_eV": 0.55, "is": "Ti between the sites. Nearest to the guest are 6 O at 1.91 to 2.14 Å and 4 Be at 2.13 to 2.34 Å."}}, "hops": [{"hop": 1, "between": ["F", "A"], "largest_moves": "Be by 1.7 Å and Be by 1.7 Å", "r2SCAN_energies_along_it_eV": [0.36, 0.44, 0.46, 0.75, 0.98, 0.79, 0.18, 0.0]}, {"hop": 2, "between": ["F", "G"], "largest_moves": "Be by 0.8 Å", "r2SCAN_energies_along_it_eV": [0.36, 0.42, 0.45, 0.46, 0.45]}, {"hop": 3, "between": ["G", "B"], "largest_moves": "Be by 1.3 Å and Be by 1.1 Å", "r2SCAN_energies_along_it_eV": [0.45, 0.59, 0.71, 0.6, 0.4, 0.23]}, {"hop": 4, "between": ["H", "B"], "largest_moves": "Be by 2.7 Å, Be by 1.6 Å and Ti by 1.5 Å", "r2SCAN_energies_along_it_eV": [0.55, 0.74, 1.21, 0.9, 0.81, 0.78, 0.58, 0.4, 0.23], "is_the_highest": true, "its_moments_or_occupations_change_on_the_way": true}, {"hop": 5, "between": ["H", "D"], "largest_moves": "Be by 1.2 Å", "r2SCAN_energies_along_it_eV": [0.55, 0.6, 0.59, 0.46, 0.29]}], "a_sequence_of_hops_that_repeats": [1, 2, 3, 4, 5, 5, 4, 3, 2, 1], "at_the_highest_saddle": "Nearest to the guest are 6 O at 1.91 to 2.26 Å and 3 Be at 2.17 to 2.35 Å."}, "other_spins_with_energies_over_this_lowest_form": [{"unpaired_electrons": 0, "is_a_closed_shell": true, "lowest_form_eV": {"r2SCAN": 0.21, "HSE06": 0.23}, "top_of_its_path_eV": {"r2SCAN": 1.86, "HSE06": 1.78}}], "r2SCAN_as_relaxed_by_sites_in_the_supercell_eV": {"144": 1.16, "432": 1.21, "144, for the larger cell's form and saddle": 1.18}, "structures": {"about": "The cells are the host's r²SCAN ones. The atoms are those within 4.5 Å of the guest, in Å from it, as r²SCAN relaxed them. The saddle needn't lie beside the lowest form.", "space_group": "P6_3mc (186)", "conventional_cell_ang": [[2.69, 0.0, 0.0], [-1.345, 2.33, 0.0], [0.0, 0.0, 4.37]], "supercell_ang": [[0.0, 13.979, 0.0], [-12.106, 6.99, 0.0], [0.0, 0.0, 17.479]], "lowest_form": ["Ti 0.00 0.00 0.00", "O 1.62 -0.94 -0.19", "O 0.00 1.90 -0.26", "O -1.65 -0.95 -0.26", "O -0.01 0.01 -2.18", "O -0.06 0.03 2.19", "Be -1.32 0.76 1.65", "Be 1.47 -0.85 -1.85", "Be 0.00 1.70 -1.89", "Be -1.47 -0.85 -1.89", "Be 1.41 -2.42 0.41", "Be 2.80 -0.01 0.41", "Be 1.39 2.45 0.39", "Be -1.42 -2.42 0.39", "Be -1.39 2.48 0.27", "Be -2.84 -0.04 0.27", "Be 1.39 -0.80 2.63", "O 2.66 1.55 -0.14", "O -0.01 -3.08 -0.14", "O -2.70 1.56 -0.15", "Be -1.34 -0.95 2.74", "Be 0.15 1.64 2.74", "O -2.64 0.04 2.05", "O -1.35 2.27 2.05", "O 1.33 -2.33 2.06", "O 2.68 0.01 2.06", "O -1.36 -2.36 2.06", "O 1.36 2.36 2.06", "O 1.35 -2.36 -2.34", "O 2.72 0.01 -2.34", "Be -0.01 -3.12 -1.81", "Be 2.70 1.57 -1.81", "O -1.37 -2.37 -2.36", "O 1.37 2.37 -2.36", "O -2.74 0.01 -2.36", "O -1.38 2.37 -2.36", "Be -2.72 1.57 -1.85", "Be -0.01 0.00 -3.99", "Be 0.01 -3.14 2.60", "Be 2.72 1.56 2.60", "O 2.72 -3.16 -0.13", "O 4.10 -0.78 -0.13", "O -2.75 -3.17 -0.14", "O 1.37 3.96 -0.14", "O -4.14 -0.79 -0.15", "O -1.39 3.98 -0.15", "Be -2.84 1.64 2.71"], "highest_saddle": ["Ti 0.00 0.00 0.00", "O -0.89 0.57 1.59", "O -0.87 -1.35 -1.08", "O 0.70 1.53 -1.14", "Be 0.48 -2.05 -0.50", "O 0.44 -1.78 1.21", "O 1.78 0.57 1.17", "Be 2.07 0.62 -0.50", "O 1.79 -0.97 -0.98", "Be -0.82 1.65 -1.46", "Be -0.96 -1.05 1.95", "Be 0.47 1.42 1.93", "Be 1.84 -1.03 1.79", "O -2.23 1.38 -1.01", "Be -2.24 -1.87 -0.43", "Be -0.86 -1.09 -2.64", "Be 0.62 3.00 -0.39", "O -2.21 -1.79 1.24", "O 0.50 2.89 1.23", "O -0.83 0.65 -3.01", "Be -2.25 1.35 1.85", "Be 0.68 1.39 -2.84", "Be 1.85 -1.02 -2.67", "Be -3.54 0.52 -0.41", "O 0.52 -3.49 -1.00", "O 0.51 -1.79 -3.18", "Be 3.20 -1.80 -0.43", "O 3.29 1.37 -1.00", "Be -2.29 2.91 -0.36", "O -0.84 3.52 -1.01", "O -0.87 -1.04 3.51", "O 1.92 0.53 -3.21", "O -3.54 0.55 1.23", "O 0.51 1.35 3.50", "O -3.53 -1.02 -0.97", "O 3.16 -1.77 1.21", "O -2.21 2.88 1.24", "Be 0.47 -3.38 1.77", "Be -2.35 1.34 -2.75", "Be 3.20 1.35 1.77", "O 1.82 -1.00 3.40", "Be -3.56 -1.01 1.78", "Be -0.88 0.56 4.00", "Be -0.87 3.67 1.79", "O -2.23 -3.41 -0.97", "O -2.21 -1.79 -3.18", "O 1.90 3.72 -0.97", "Be -0.88 -4.19 -0.44", "Be 0.50 -3.39 -2.66", "O -2.24 1.35 3.49", "O 0.52 2.93 -3.22", "O -0.86 -4.13 1.22", "Be 3.24 2.93 -0.43", "Be -2.22 -3.36 1.77", "Be 0.49 -1.80 3.99", "Be 3.27 1.35 -2.67", "Be 1.85 0.55 3.99", "O 3.18 2.88 1.21", "Be 1.86 3.68 1.78"]}, "warnings_in_any_run_including_those_set_aside": {"cutoff_below_recommended": "The cutoff of 420 eV is below the recommended 500 eV.", "changed_orbitals": "An atom's p, d or f electrons moved to other orbitals or atoms between two SCF runs.", "changed_spin": "The magnetic moment of an atom or the cell changed by 0.2 Bohr magnetons between two SCF runs.", "neb_electronic_states": "The barrier may be based on energies from two different electronic states.", "neb_end_point": "The last end point has a residual force of 0.164 eV/Å, so the barrier from this end point is underestimated.", "excitonic_instability": "At the first end point: This calculation may have missed a lower-energy state that has a band gap or unpaired electrons.", "lost_moment": "An atom or the cell lost its initial magnetic moment."}, "run_times": ["a first look at one charge, with several r²SCAN relaxations side by side, in our DFT code (145 atoms): 416 s on 16 vCPUs (AMD EPYC).", "a stretch of the search, which is many r²SCAN relaxations and elastic bands, in our DFT code, 26 runs (145 to 433 atoms): 1,929 to 6,922 s each on 16 vCPUs (AMD EPYC).", "r²SCAN single point, in our DFT code, 6 runs (145 atoms): 15 to 22 s each on 16 vCPUs (AMD EPYC).", "r²SCAN single point, at the higher cutoff and on the finer mesh, in our DFT code, 11 runs (433 atoms): 81 to 177 s each on 16 vCPUs (AMD EPYC).", "relaxations in r²SCAN and then in HSE06, in our DFT code, 2 runs (145 atoms): 94 to 207 s each on 16 vCPUs (AMD EPYC).", "elastic bands in r²SCAN and then in HSE06, with their ends' relaxations, in our DFT code, 9 runs (145 atoms): 414 to 2,444 s each on 16 vCPUs (AMD EPYC).", "HSE06 single point, in our DFT code, 2 runs (145 atoms): 74 to 140 s each on 16 vCPUs (AMD EPYC).", "r²SCAN single points that test a closed shell against spin-polarised states, in our DFT code (433 atoms): 412 s on 16 vCPUs (AMD EPYC).", "r²SCAN and HSE06 single points that test a closed shell against spin-polarised states, in our DFT code, 2 runs (145 atoms): 483 to 513 s each on 16 vCPUs (AMD EPYC)."]}